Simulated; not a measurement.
{"formula": "Mn2HfSe6", "space_group": "C2/m", "property": "electric field gradients and quadrupole couplings", "method": {"name": "r²SCAN+rVV10", "program": "dft", "known_error": "In our tests on 74 crystals, none a known magnet or with a U, 83 quadrupole couplings lay typically 10% from the measured ones, but small ones can be far off, and in four salts with nearly degenerate d orbitals Fe's Mössbauer splittings were mostly 1.6 to 3 times too large."}, "notes": ["The gradients are for atoms at rest. Vzz is the tensor's principal value of largest size. A coupling is the size of eQVzz/h, for the isotope's tabulated quadrupole moment Q (Stone, IAEA, INDC(NDS)-0833, 2021). A site's number counts its element's sites in the structure's order.", "Spin–orbit coupling is left out, which can move the gradients at and beside Hf. In our tests it moved some heavy elements' by next to nothing, and Bi's in Bi₂Se₃ by over half.", "The gradients are those of the magnetic state, whose order, uneven filling of the orbitals or slight distortion can give a site a gradient or an asymmetry that the structure's symmetry forbids. Where it makes a site's atoms differ, the largest is given. An NQR line leaves out the hyperfine field of that order, which would split it.", "The remaining notes are on the crystal's structure and ground state.", "r²SCAN+rVV10 can choose the wrong magnetic order, or give one to a crystal that really has none."], "caution": "Some of these results are doubtful; see the notes after them.", "structure": {"cell": {"a": 13.764, "b": 3.631, "c": 8.472, "beta": 106.5}, "sites": [["Mn", "4i", 0.332, 0, 0.6701], ["Hf", "2a", 0, 0, 0], ["Se", "4i", 0.1503, 0, 0.521], ["Se", "4i", 0.1987, 0, 0.1457], ["Se", "4i", 0.478, 0, 0.2144]], "relaxed_in": "r²SCAN+rVV10", "starting_structure": "a calculated one from the Alexandria database"}, "values": {"sites": {"Mn": {"Vzz_1e21_V_per_m2": -0.9, "asymmetry": 0.94, "Vzz_axis": "at 39° to its shortest bond (to Se)", "isotope": "55Mn", "quadrupole_coupling_size_MHz": 7.2, "highest_NQR_line_MHz": 1.92}, "Hf": {"Vzz_1e21_V_per_m2": -6.52, "asymmetry": 0.26, "isotope": "177Hf", "quadrupole_coupling_size_MHz": 531, "highest_NQR_line_MHz": 113}, "Se1": {"Vzz_1e21_V_per_m2": -3.49, "asymmetry": 0.42}, "Se2": {"Vzz_1e21_V_per_m2": -16.0, "asymmetry": 0.09}, "Se3": {"Vzz_1e21_V_per_m2": 14.5, "asymmetry": 0.19}}}, "ground_state": {"method": "r²SCAN+rVV10", "program": "dft", "energy_above_hull_meV_per_atom": 26, "magnetic_order": "antiferromagnetic"}, "notes_on_the_results": {"notes": ["By Löwdin's projections, Mn's d orbitals hold 5.44 electrons, and dxy + dx²−y² − (dxz + dyz)/2 − dz² is −0.01, with z along the axis of Vzz. These counts move charge from anions to cations, so they compare only between sites with like neighbours, and to about 0.03 electron. A positive imbalance makes Vzz more positive, but uneven p orbitals, which aren't counted, often outweigh it.", "Where the asymmetry is near 1, Vzz's sign and axis say little.", "The remaining notes are on the crystal's structure and ground state.", "The ground state's band edges weren't searched for again with spin–orbit coupling, so its gap with that may be too wide.", "Calculated moments can open a gap as narrow as this crystal's in one that is really a metal, as r²SCAN's do in TaSe₂, though a real gap may also be wider."]}, "run_times": {"this_property": ["r²SCAN+rVV10 single point with electric field gradients (18 atoms, 300 k-points, spin-polarised): 2.6 min on 16 vCPUs (AMD EPYC).", "r²SCAN+rVV10 single point (18 atoms, 300 k-points, spin-polarised): 2.6 min on 16 vCPUs (AMD EPYC).", "Together these used 82 vCPU-minutes."]}}